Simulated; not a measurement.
{"formula": "Na4Ga3Ge3O12I", "space_group": "P-43n", "property": "lattice thermal conductivity", "of": {"temperature_K": 300}, "method": {"name": "the phonons' Boltzmann equation with three-phonon, four-phonon and isotope scattering, and wave-like tunnelling between branches, on forces from r²SCAN", "program": "The DFT code, phono3py 4.13 and FourPhonon 1.3, with our own scripts for the force constants", "known_error": "In our test of r²SCAN near 300 K on 44 crystals that are bonded in three dimensions, it lay typically 13% above single crystals' measured values and 50% above polycrystals', and one in ten was off by a factor of 2."}, "notes": ["The crystal is taken as perfectly ordered, and any mixing of its elements on one kind of site, as in a solid solution, would usually lower the conductivity, and greatly if their masses differ widely.", "The conductivity is a mean over directions, for the perfect lattice as it is at 0 K, whether or not that survives to this temperature.", "The force constants were fitted to the forces in 32 randomly displaced supercells, with Born charges found by perturbation theory with r²SCAN.", "The strongest bonds set the cubic forces' share, which says little of a loosely held atom.", "The carriers' medians are weighted by the heat that each mode carries, and that of the free path needn't be the product of the other two. These medians follow whichever modes still carry the heat, so more scattering can raise them.", "Branches are counted from the lowest at each wavevector.", "The phonons' mesh has 125 wavevectors, and a listed mode's share of the heat is that of all its equivalent wavevectors together. The modes nearest Γ also stand for the longer waves that the mesh misses, so their shares, and those of the lowest frequencies, depend on the mesh. The four-phonon rates are sampled at random, so the lifetime and share of a mode that is scattered mostly that way can be far off.", "Tunnelling between branches is in the conductivity, and is left out of the shares of the heat and of the medians.", "Wavevectors q are in the reciprocal axes of the conventional cell.", "The values leave out spin–orbit coupling.", "The remaining notes are on the crystal's structure and ground state.", "The gap in r²SCAN is typically 20 to 30% too narrow, by our tests.", "With spin–orbit coupling a gap in r²SCAN is usually too narrow, so it needn't be nearer the real one than the gap without."], "caution": "The crystal's structure or ground state is in some doubt; see the notes after the results.", "structure": {"cell": {"a": 9.261}, "sites": [["Na", "8e", 0.1888, 0.1888, 0.1888], ["Ga", "6c", 0.25, 0.5, 0], ["Ge", "6d", 0.25, 0, 0.5], ["O", "24i", 0.0729, 0.3584, 0.6484], ["I", "2a", 0, 0, 0]], "relaxed_in": "r²SCAN", "starting_structure": "a calculated one from the Materials Cloud three-dimensional crystals database, as copied in the data set Massive Atomic Diversity"}, "values": {"conductivity_W_per_m_K": 2.4, "isotopically_pure_conductivity_W_per_m_K": 2.4, "conductivity_in_100_nm_grains_W_per_m_K": 1.6, "frequency_below_which_heat_is_carried_in_100_nm_grains_cm-1": {"50%": 53, "90%": 145}, "percent_of_heat_by_the_lowest_three_branches_in_100_nm_grains": 43, "lattice_thermal_diffusivity_mm2_per_s": 1.3, "isochoric_heat_capacity_MJ_per_m3_K": 1.84, "heat_carriers": {"median_free_path_nm": 68, "median_speed_km_per_s": 2.0, "median_lifetime_ps": 18, "percent_of_heat_capacity_that_carries_half_the_heat": 0.38}, "frequency_below_which_heat_is_carried_cm-1": {"50%": 33, "90%": 120}, "percent_of_heat_by_frequency_cm-1": {"0 to 20": 25, "20 to 40": 38, "40 to 60": 7, "60 to 80": 13, "80 to 100": 4, "100 to 120": 3, "120 to 140": 3, "140 to 160": 2, "160 to 180": 1, "over 180": 5}, "percent_of_heat_by_branch": {"1": 29, "2": 23, "3": 11, "4": 1, "5": 0, "6": 1, "7 to 138": 35}, "modes_that_carry_the_most_heat": [{"branch": 1, "at": "q = (1/5, 0, 0)", "equivalent_wavevectors": 6, "frequency_cm-1": 18, "speed_km_per_s": 2.5, "lifetime_ps": 85, "percent_of_heat": 12.6}, {"branch": 2, "at": "q = (1/5, 0, 0)", "equivalent_wavevectors": 6, "frequency_cm-1": 18, "speed_km_per_s": 2.5, "lifetime_ps": 85, "percent_of_heat": 12.6}, {"branch": 1, "at": "q = (1/5, 1/5, 0)", "equivalent_wavevectors": 12, "frequency_cm-1": 20, "speed_km_per_s": 1.9, "lifetime_ps": 69, "percent_of_heat": 10.0}, {"branch": 3, "at": "q = (1/5, 0, 0)", "equivalent_wavevectors": 6, "frequency_cm-1": 33, "speed_km_per_s": 4.4, "lifetime_ps": 18, "percent_of_heat": 8.3}, {"branch": 2, "at": "q = (1/5, 1/5, 0)", "equivalent_wavevectors": 12, "frequency_cm-1": 26, "speed_km_per_s": 2.0, "lifetime_ps": 35, "percent_of_heat": 5.5}, {"branch": 2, "at": "q = (1/5, 1/5, 1/5)", "equivalent_wavevectors": 8, "frequency_cm-1": 27, "speed_km_per_s": 1.9, "lifetime_ps": 35, "percent_of_heat": 3.2}, {"branch": 1, "at": "q = (1/5, 1/5, 1/5)", "equivalent_wavevectors": 8, "frequency_cm-1": 27, "speed_km_per_s": 1.9, "lifetime_ps": 35, "percent_of_heat": 3.2}, {"branch": 9, "at": "q = (1/5, 1/5, 1/5)", "equivalent_wavevectors": 8, "frequency_cm-1": 65, "speed_km_per_s": 3.9, "lifetime_ps": 5.8, "percent_of_heat": 2.1}], "heat_capacity_weighted_anharmonic_linewidth_percent_of_frequency": 2.7, "cubic_forces_at_classical_thermal_displacements_percent_of_harmonic": 17, "four_phonon_percent_of_heat_carrying_phonons_scattering": 16, "tunnelling_percent_of_conductivity": 17}, "ground_state": {"method": "r²SCAN", "program": "dft", "energy_above_hull_meV_per_atom": 0, "magnetic_order": "none"}, "notes_on_the_results": {"notes": ["The conductivity would be 17% higher without four-phonon scattering, and unchanged in the relaxation-time approximation.", "Our own correction for the longest sound waves, which phono3py's mesh samples poorly, gives 17% of the conductivity.", "The grains' walls are taken to scatter every phonon. The conductivity in grains includes 0.41 W/(m K) of tunnelling, which was calculated again with the walls' scattering added to the modes' widths.", "Tunnelling isn't calculated again for the mean values without four-phonon scattering and with one isotope of each element, but is held at 0.41 W/(m K).", "By the fitted force constants, the lowest optical mode at Γ is 38 cm⁻¹, with 86% of its kinetic energy on I and 12% on Na; and the lowest mode of the waves that double the cell, at M, is 29 cm⁻¹, with 66% of its kinetic energy on I and 12% on Na. Under 40 cm⁻¹ the fit can be off by tens of cm⁻¹, and can hide a weak instability. A mode can be low because its atoms are heavy, so these shares needn't show which atom is held most loosely.", "A separate calculation of its harmonic spectrum, by frozen waves, found no imaginary mode at its own wavevectors.", "The remaining notes are on the crystal's structure and ground state.", "The ground state's band edges weren't searched for again with spin–orbit coupling, so its gap with that may be too wide."]}, "run_times": {"this_property": ["Drawing of randomly displaced supercells: 3 s on 4 vCPUs (AMD EPYC).", "r²SCAN single point, 36 runs: from 11 s (138 atoms, 1 k-point) to 84 s (230 atoms, 4 k-points) on 16 vCPUs (AMD EPYC), summing to 19 min.", "r²SCAN DFPT permittivity and Born charges with their ground state (46 atoms, 3×3×3 k-mesh, further k-points of its own for the field's response): 31 s on 16 vCPUs (AMD EPYC).", "phono3py and FourPhonon, phonon Boltzmann transport with three-phonon scattering and randomly sampled four-phonon processes, after a fit of force constants to given forces (46 atoms, 125 three-phonon q-points): 3.2 min on 16 vCPUs (AMD EPYC).", "Together these used 6.0 vCPU-hours."]}}